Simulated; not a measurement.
{"formula": "IrB", "space_group": "P6_3/mmc", "property": "Bader charges", "method": {"name": "r²SCAN, with Bader's analysis of the density", "program": "our DFT code", "known_error": "In our tests on over 100 crystals, our DFT code's and VASP's mean charges of an element differed by 0.01 e in the median, and by about 0.3 e at most, in perchlorates, where our DFT code's match a calculation with all the electrons."}, "notes": ["A Bader charge is not an oxidation state: in a salt it's usually smaller, and in an alloy it also counts how the atoms share the space.", "Our own script averages the atoms' charges, and gives any maximum of the density on a bond between two like atoms of a non-metal or metalloid to those atoms.", "Electrons between the atoms, as in an electride, count as an atom's unless the density has a maximum there.", "The values leave out spin–orbit coupling."], "structure": {"cell": {"a": 3.481, "c": 3.969}, "sites": [["Ir", "2c", "1/3", "2/3", 0.25], ["B", "2a", 0, 0, 0]], "relaxed_in": "r²SCAN", "starting_structure": "a calculated one from the Alexandria database"}, "values": {"mean_charges_e": {"Ir": -0.19, "B": 0.19}, "mean_basin_volumes_Å3": {"Ir": 14.9, "B": 6.0}}, "ground_state": {"method": "r²SCAN", "program": "our DFT code", "energy_above_hull_meV_per_atom": 36, "magnetic_order": "none"}, "notes_on_the_results": {"notes": ["The remaining notes are on the crystal's structure and ground state.", "The crystal lies 36 meV per atom above another structure of this formula, one built by analogy with a form of CoB, in space group Cmcm."]}, "run_times": {"this_property": ["Our DFT code, r²SCAN single point with Bader charges (4 atoms, 6,137 k-points): 16 s on 4 vCPUs (AMD EPYC)."]}}